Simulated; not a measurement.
{"formula": "Ca2MnRhO6", "space_group": "P2_1/m", "property": "magnetic moments under pressure", "method": {"name": "r²SCAN+U (U = 1.7 eV on Mn), from cells of slightly less and more volume with the shape and atoms relaxed, at 0 K", "program": "dft", "known_error": "In our tests of r²SCAN on three strongly magnetic metals, the net moment's fall with pressure was within 12% of the measured one in two of them, but three times too small in YFe₂, and in 29 crystals whose d ln m/d ln V was 1 or more, another meta-GGA found no magnetic order in half, and typically differed by a factor of two in the rest."}, "notes": ["The remaining notes are on the crystal's structure and ground state.", "r²SCAN+U can choose the wrong magnetic order, or give one to a crystal that really has none."], "caution": "Some of these results are doubtful; see the notes after them.", "structure": {"cell": {"a": 5.289, "b": 7.548, "c": 5.442, "beta": 90.07}, "sites": [["Ca", "2e", 0.0191, 0.25, 0.5565], ["Ca", "2e", 0.4909, 0.25, 0.0518], ["Mn", "2a", 0, 0, 0], ["Rh", "2d", 0.5, 0, 0.5], ["O", "2e", 0.597, 0.25, 0.4726], ["O", "2e", 0.918, 0.25, 0.9768], ["O", "4f", 0.1964, 0.0462, 0.29], ["O", "4f", 0.2951, 0.0449, 0.8026]], "relaxed_in": "r²SCAN+U (U = 1.7 eV on Mn)", "starting_structure": "a calculated one from the Open Quantum Materials Database"}, "values": {"log_moment_slope_with_log_volume": 1.26, "hydrostatic_bulk_modulus_GPa": 179}, "ground_state": {"method": "r²SCAN+U", "program": "dft", "energy_above_hull_meV_per_atom": 36, "magnetic_order": "ferrimagnetic"}, "notes_on_the_results": {"notes": ["With 2% less and more volume (steps of 0.02 in ln V), and the shape and atoms relaxed, in the same magnetic order, the pressure changes by +3.76 and −3.40 GPa, which is a bulk modulus of 179 GPa. Each 1% of volume changes a by 0.34%, b by 0.35% and c by 0.30%, and the angles too.", "The integral of the spin density's size, which is 0.44 μB per atom, changes by −2.34% when squeezed and by +2.70% when stretched, so d ln m/d ln V is 1.26. The net moment doesn't change.", "Its elastic constants didn't settle whether the structure is mechanically stable, and these results are for it with its symmetry kept.", "The remaining notes are on the crystal's structure and ground state.", "The crystal comes out as a metal with its U, which suits insulators: a U favours moments, and an order of charges or orbitals that would open a gap can be missed.", "The ground state leaves out spin–orbit coupling, which is strong on Rh, and can change or remove the moments, and with them the order and any gap."]}, "run_times": {"this_property": ["r²SCAN+U relaxation in a fixed cell, 7 runs (20 atoms, 420 k-points, spin-polarised): from 55 s (2 steps) to 2.3 min (4 steps) on 16 vCPUs (AMD EPYC), summing to 10 min."]}}